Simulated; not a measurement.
{"series": "Responses to fields and strains: Fluorite oxides with 2 N on anion sites and 2 F on anion sites, in a cell of 32 formula units, stress-free", "what_changes": "the host", "about": "These values are gathered from the members' own records, and the series may have further members that aren't given here. A pair of members is compared in the methods that have both. The methods disagree on it if two put it in opposite orders, each by more than any stated margin, and it's otherwise too close to tell if one is within that margin. Signs are counted likewise. A percentage is null where the mean size is within the margin. Agreement between methods doesn't show that they're right.", "quantities": [{"quantity": "the polar phase's mean static permittivity", "methods_and_checks": ["DFT, for one domain at 0 K, from structures that the learned potential PET-MAD proposed. Each functional has its own relaxations. Against measurements, the static permittivity of stress-free cells in r²SCAN+rVV10 had errors of −31 to +145% (8 values) in HfO2 and its alloys and −11 to +27% (6 values) in ZrO2 and its alloys."], "members": [{"member": "Hf0.5Zr0.5O2", "r²SCAN+rVV10": 22.5, "r²SCAN": 23.2, "PBEsol": 23.8, "LDA": 22.4, "HSE06": 22.3}, {"member": "HfO2", "r²SCAN+rVV10": 20.7, "r²SCAN": 21.4, "PBEsol": 22.0, "LDA": 20.9, "HSE06": 20.6}, {"member": "ZrO2", "r²SCAN+rVV10": 24.5, "r²SCAN": 25.2, "PBEsol": 25.8, "LDA": 24.0, "HSE06": 24.2}], "agreement": {"margin": 0.2, "all methods": {"on_each_member's_sign": {"agree": 3, "disagree": 0}, "on_each_pair's_order": {"agree": 3, "disagree": 0}}, "r²SCAN against r²SCAN+rVV10": {"on_each_member's_sign": {"agree": 3, "disagree": 0}, "on_each_pair's_order": {"agree": 3, "disagree": 0}, "mean_difference": 0.7, "mean_absolute_difference_as_percent_of_the_mean_size": 3.1, "mean_absolute_difference_in_changes_between_members_as_percent_of_their_mean_size": 0.0}, "PBEsol against r²SCAN+rVV10": {"on_each_member's_sign": {"agree": 3, "disagree": 0}, "on_each_pair's_order": {"agree": 3, "disagree": 0}, "mean_difference": 1.3, "mean_absolute_difference_as_percent_of_the_mean_size": 5.8, "mean_absolute_difference_in_changes_between_members_as_percent_of_their_mean_size": 0.0}, "LDA against r²SCAN+rVV10": {"on_each_member's_sign": {"agree": 3, "disagree": 0}, "on_each_pair's_order": {"agree": 3, "disagree": 0}, "mean_difference": -0.133, "mean_absolute_difference_as_percent_of_the_mean_size": 1.2, "mean_absolute_difference_in_changes_between_members_as_percent_of_their_mean_size": 18.4}, "HSE06 against r²SCAN+rVV10": {"on_each_member's_sign": {"agree": 3, "disagree": 0}, "on_each_pair's_order": {"agree": 3, "disagree": 0}, "mean_difference": -0.2, "mean_absolute_difference_as_percent_of_the_mean_size": 0.9, "mean_absolute_difference_in_changes_between_members_as_percent_of_their_mean_size": 5.3}}}, {"quantity": "the polar phase's e33, in C/m²", "methods_and_checks": ["DFT, for one domain at 0 K, from structures that the learned potential PET-MAD proposed. Each functional has its own relaxations. Signs are for an axis along the polarisation, as counted from the fluorite structure. This quantity wasn't checked against measurements in HfO2 or ZrO2."], "members": [{"member": "Hf0.5Zr0.5O2", "r²SCAN+rVV10": -1.21, "r²SCAN": -1.08, "PBEsol": -1.13, "LDA": -1.28, "HSE06": -1.07}, {"member": "HfO2", "r²SCAN+rVV10": -1.11, "r²SCAN": -1.0, "PBEsol": -1.05, "LDA": -1.17, "HSE06": -1.03}, {"member": "ZrO2", "r²SCAN+rVV10": -1.34, "r²SCAN": -1.18, "PBEsol": -1.25, "LDA": -1.45, "HSE06": -1.13}], "agreement": {"margin": 0.015, "all methods": {"on_each_member's_sign": {"agree": 3, "disagree": 0}, "on_each_pair's_order": {"agree": 3, "disagree": 0}}, "r²SCAN against r²SCAN+rVV10": {"on_each_member's_sign": {"agree": 3, "disagree": 0}, "on_each_pair's_order": {"agree": 3, "disagree": 0}, "mean_difference": 0.133, "mean_absolute_difference_as_percent_of_the_mean_size": 10.9, "mean_absolute_difference_in_changes_between_members_as_percent_of_their_mean_size": 21.7}, "PBEsol against r²SCAN+rVV10": {"on_each_member's_sign": {"agree": 3, "disagree": 0}, "on_each_pair's_order": {"agree": 3, "disagree": 0}, "mean_difference": 0.0767, "mean_absolute_difference_as_percent_of_the_mean_size": 6.3, "mean_absolute_difference_in_changes_between_members_as_percent_of_their_mean_size": 13.0}, "LDA against r²SCAN+rVV10": {"on_each_member's_sign": {"agree": 3, "disagree": 0}, "on_each_pair's_order": {"agree": 3, "disagree": 0}, "mean_difference": -0.08, "mean_absolute_difference_as_percent_of_the_mean_size": 6.6, "mean_absolute_difference_in_changes_between_members_as_percent_of_their_mean_size": 21.7}, "HSE06 against r²SCAN+rVV10": {"on_each_member's_sign": {"agree": 3, "disagree": 0}, "on_each_pair's_order": {"agree": 3, "disagree": 0}, "mean_difference": 0.143, "mean_absolute_difference_as_percent_of_the_mean_size": 11.7, "mean_absolute_difference_in_changes_between_members_as_percent_of_their_mean_size": 56.5}}}, {"quantity": "the polar phase's d33 with its plane clamped, in pm/V", "methods_and_checks": ["DFT, for one domain at 0 K, from structures that the learned potential PET-MAD proposed. Each functional has its own relaxations. Signs are for an axis along the polarisation, as counted from the fluorite structure. This quantity wasn't checked against measurements in HfO2 or ZrO2."], "members": [{"member": "Hf0.5Zr0.5O2", "r²SCAN+rVV10": -3.0, "r²SCAN": -2.68, "PBEsol": -2.92, "LDA": -3.19, "HSE06": -2.59}, {"member": "HfO2", "r²SCAN+rVV10": -2.67, "r²SCAN": -2.41, "PBEsol": -2.64, "LDA": -2.83, "HSE06": -2.43}, {"member": "ZrO2", "r²SCAN+rVV10": -3.48, "r²SCAN": -3.06, "PBEsol": -3.35, "LDA": -3.74, "HSE06": -2.82}], "agreement": {"margin": 0.05, "all methods": {"on_each_member's_sign": {"agree": 3, "disagree": 0}, "on_each_pair's_order": {"agree": 3, "disagree": 0}}, "r²SCAN against r²SCAN+rVV10": {"on_each_member's_sign": {"agree": 3, "disagree": 0}, "on_each_pair's_order": {"agree": 3, "disagree": 0}, "mean_difference": 0.333, "mean_absolute_difference_as_percent_of_the_mean_size": 10.9, "mean_absolute_difference_in_changes_between_members_as_percent_of_their_mean_size": 19.8}, "PBEsol against r²SCAN+rVV10": {"on_each_member's_sign": {"agree": 3, "disagree": 0}, "on_each_pair's_order": {"agree": 3, "disagree": 0}, "mean_difference": 0.08, "mean_absolute_difference_as_percent_of_the_mean_size": 2.6, "mean_absolute_difference_in_changes_between_members_as_percent_of_their_mean_size": 12.3}, "LDA against r²SCAN+rVV10": {"on_each_member's_sign": {"agree": 3, "disagree": 0}, "on_each_pair's_order": {"agree": 3, "disagree": 0}, "mean_difference": -0.203, "mean_absolute_difference_as_percent_of_the_mean_size": 6.7, "mean_absolute_difference_in_changes_between_members_as_percent_of_their_mean_size": 12.3}, "HSE06 against r²SCAN+rVV10": {"on_each_member's_sign": {"agree": 3, "disagree": 0}, "on_each_pair's_order": {"agree": 3, "disagree": 0}, "mean_difference": 0.437, "mean_absolute_difference_as_percent_of_the_mean_size": 14.3, "mean_absolute_difference_in_changes_between_members_as_percent_of_their_mean_size": 51.9}}}, {"quantity": "the tetragonal phase's mean static permittivity", "methods_and_checks": ["DFT, for one domain at 0 K, from structures that the learned potential PET-MAD proposed. Each functional has its own relaxations. Against measurements, the static permittivity of stress-free cells in r²SCAN+rVV10 had errors of −31 to +145% (8 values) in HfO2 and its alloys and −11 to +27% (6 values) in ZrO2 and its alloys."], "members": [{"member": "Hf0.5Zr0.5O2", "note": "In every method the tetragonal cell has distorted with the cell's own period, and only 56 to 72% of the Hf and Zr that could have eight bonds keep them. That can halve its permittivity.", "r²SCAN+rVV10": 38.2, "r²SCAN": 39.7, "PBEsol": 43.0, "LDA": 37.0, "HSE06": 38.6}, {"member": "HfO2", "note": "In every method the tetragonal cell has distorted with the cell's own period, and only 44 to 47% of the Hf and Zr that could have eight bonds keep them. That can halve its permittivity.", "r²SCAN+rVV10": 28.2, "r²SCAN": 29.0, "PBEsol": 29.6, "LDA": 28.1, "HSE06": 27.2}, {"member": "ZrO2", "r²SCAN+rVV10": 54.8, "r²SCAN": 62.7, "PBEsol": 59.9, "LDA": 41.9, "HSE06": 57.7}], "agreement": {"margin": 0.4, "all methods": {"on_each_member's_sign": {"agree": 3, "disagree": 0}, "on_each_pair's_order": {"agree": 3, "disagree": 0}}, "r²SCAN against r²SCAN+rVV10": {"on_each_member's_sign": {"agree": 3, "disagree": 0}, "on_each_pair's_order": {"agree": 3, "disagree": 0}, "mean_difference": 3.4, "mean_absolute_difference_as_percent_of_the_mean_size": 8.4, "mean_absolute_difference_in_changes_between_members_as_percent_of_their_mean_size": 26.7}, "PBEsol against r²SCAN+rVV10": {"on_each_member's_sign": {"agree": 3, "disagree": 0}, "on_each_pair's_order": {"agree": 3, "disagree": 0}, "mean_difference": 3.77, "mean_absolute_difference_as_percent_of_the_mean_size": 9.3, "mean_absolute_difference_in_changes_between_members_as_percent_of_their_mean_size": 13.9}, "LDA against r²SCAN+rVV10": {"on_each_member's_sign": {"agree": 3, "disagree": 0}, "on_each_pair's_order": {"agree": 3, "disagree": 0}, "mean_difference": -4.73, "mean_absolute_difference_as_percent_of_the_mean_size": 11.7, "mean_absolute_difference_in_changes_between_members_as_percent_of_their_mean_size": 48.1}, "HSE06 against r²SCAN+rVV10": {"on_each_member's_sign": {"agree": 3, "disagree": 0}, "on_each_pair's_order": {"agree": 3, "disagree": 0}, "mean_difference": 0.767, "mean_absolute_difference_as_percent_of_the_mean_size": 3.5, "mean_absolute_difference_in_changes_between_members_as_percent_of_their_mean_size": 14.7}}}, {"quantity": "the monoclinic phase's mean static permittivity", "methods_and_checks": ["DFT, for one domain at 0 K, from structures that the learned potential PET-MAD proposed. Each functional has its own relaxations. Against measurements, the static permittivity of stress-free cells in r²SCAN+rVV10 had errors of −31 to +145% (8 values) in HfO2 and its alloys and −11 to +27% (6 values) in ZrO2 and its alloys."], "members": [{"member": "Hf0.5Zr0.5O2", "r²SCAN+rVV10": 18.2, "r²SCAN": 18.5, "PBEsol": 19.1, "LDA": 18.1, "HSE06": 17.8}, {"member": "HfO2", "r²SCAN+rVV10": 17.1, "r²SCAN": 17.5, "PBEsol": 18.0, "LDA": 17.3, "HSE06": 16.8}, {"member": "ZrO2", "r²SCAN+rVV10": 19.5, "r²SCAN": 19.9, "PBEsol": 20.4, "LDA": 19.2, "HSE06": 19.1}], "agreement": {"margin": 0.2, "all methods": {"on_each_member's_sign": {"agree": 3, "disagree": 0}, "on_each_pair's_order": {"agree": 3, "disagree": 0}}, "r²SCAN against r²SCAN+rVV10": {"on_each_member's_sign": {"agree": 3, "disagree": 0}, "on_each_pair's_order": {"agree": 3, "disagree": 0}, "mean_difference": 0.367, "mean_absolute_difference_as_percent_of_the_mean_size": 2.0, "mean_absolute_difference_in_changes_between_members_as_percent_of_their_mean_size": 4.2}, "PBEsol against r²SCAN+rVV10": {"on_each_member's_sign": {"agree": 3, "disagree": 0}, "on_each_pair's_order": {"agree": 3, "disagree": 0}, "mean_difference": 0.9, "mean_absolute_difference_as_percent_of_the_mean_size": 4.9, "mean_absolute_difference_in_changes_between_members_as_percent_of_their_mean_size": 0.0}, "LDA against r²SCAN+rVV10": {"on_each_member's_sign": {"agree": 3, "disagree": 0}, "on_each_pair's_order": {"agree": 3, "disagree": 0}, "mean_difference": -0.0667, "mean_absolute_difference_as_percent_of_the_mean_size": 1.1, "mean_absolute_difference_in_changes_between_members_as_percent_of_their_mean_size": 20.8}, "HSE06 against r²SCAN+rVV10": {"on_each_member's_sign": {"agree": 3, "disagree": 0}, "on_each_pair's_order": {"agree": 3, "disagree": 0}, "mean_difference": -0.367, "mean_absolute_difference_as_percent_of_the_mean_size": 2.0, "mean_absolute_difference_in_changes_between_members_as_percent_of_their_mean_size": 4.2}}}]}